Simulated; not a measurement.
{"step": "Si• + H₂ → Si–H + H", "site": "a dangling bond on Si, backed by three N", "place": "5.0 Å into the amorphous Si₃N₄ from interface 2, GaN(1-100) under Si₃N₄", "stack": "Si₃N₄ on GaN(1-100)", "series": ["the step X• + H₂ → X–H + H (X is the site's own atom), at the dangling bonds in a stack of Si₃N₄ on GaN(1-100)"], "model": "The clean cell has 298 atoms and is 12.7 × 10.4 Å in the plane. It repeats 13 Å of GaN and 11 Å of amorphous Si₃N₄, with no vacuum. In the plane the GaN has r²SCAN's lattice constant (a = 3.184 Å). The film is one small, fully bonded network of about 2.8 g/cm³, which stands in for the glass. 10% of its atoms are H, which its band edges and permittivity leave out. Each face has seven Ga–N and seven N–Si bonds to the film. In r²SCAN the highest filled level, which lies mostly on N in the film, is 0.8 eV over the channel's valence edge. One H bridges Ga and Si. The cell is one of 48 networks that were annealed by switching bonds under a model of springs, with 18 H atoms on chosen sorts of site. The learned potential PET-MAD relaxed the lowest, and r²SCAN chose among eight for a low energy, a clean gap, a small field in the channel and a usual density. The cell was aged until 47 anneals and pushes with PET-MAD proposed nothing that r²SCAN put 0.01 eV lower. r²SCAN then relaxed its atoms and its period. A real interface has many local structures, and this is only one.", "method": "Plane-wave PAW DFT in our DFT code, with waves that fade out about a cutoff of 510 eV and end at 561, the one k-point (¼, ¼, ¼) and 0.01 eV of Gaussian smearing. A model of springs sketched routes for this step, with its possible partners and the sides from which they meet. PET-MAD and another learned potential followed those, and proposed 2 routes. The meta-GGA r²SCAN took a single point at each one's top, and relaxed the ends of each, with all atoms free in a fixed lattice. It ran a climbing-image nudged elastic band of five inner images on 1 of them. The screened hybrid HSE06 then relaxed that route's ends and band again. The values in the double range-separated hybrid HISS and the long-range corrected hybrid LC-ωPBE are single points on HSE06's structures. The values in r²SCAN+rVV10 and the GGA RPBE are single points on r²SCAN's structures. The periodic images of each stage's fitted dipole are removed by this study's own model of layered dielectrics. Every functional's start, top and end were solved with a search for lower electronic states. This is one step at one site of one model, and another mechanism can be lower. The energies have no vibrations, tunnelling or temperature.", "known_errors": "Against 10 measured activation energies of H₂'s reaction with dangling bonds and of the H's loss, with zero-point terms, HSE06 was 0.35 eV off on average (16% of their size). That missed our marks, but beat predicting no change between like cases. The others' mean misses were: HISS 0.36 eV (17%), r²SCAN 0.39 eV (18%). At the Si and Ge of a channel, its barriers counted from H₂ in the gas were on average 0.33 eV too low (21%), and its energies to free an H atom 0.48 eV too high (18%). Some of the measured barriers count from H₂ dissolved in the oxide, which could move that first error by 0.1 eV (6%) either way. Those are all in Si, SiGe, SiC or SiO₂, and no other material's, passivant's or step's energy was checked. In 162 cases drawn at random, a wider search from another seed found a top over 0.1 eV lower in r²SCAN for 11, by up to 1.05 eV (65% of its barrier). In 124 cases, VASP's r²SCAN barrier on the same structures differed by 0.01 eV on average (0.9%). A site alone was relaxed once from the clean stack's structure, with no search for lower forms. ", "notes": ["In HSE06 the step between the relaxed ends differs from its name, as H163–Si200 also breaks and H163–N244 also forms.", "In HSE06 and r²SCAN the H that is given off ends bonded to Si239, and not as a free atom.", "In HSE06 and r²SCAN the program warned that an end may lie above its minimum, which would make the barrier from it too low.", "In r²SCAN the step between the relaxed ends differs from its name, as H163–Si200 also breaks.", "In r²SCAN the path from the start has to climb at least 0.90 eV out of a well past the top, which is more than its barrier. So no rate is given that way.", "In r²SCAN the path passes a well of at least 0.90 eV, so it is more than one step, and only one of its tops was climbed.", "In r²SCAN the path dips at least 0.90 eV under its end on that side of the top, so the barrier from that dip is higher.", "The two paths differ in whether H163–N244 changes, so some of the functionals' spread may come from that.", "In HSE06, HISS, LC-ωPBE and RPBE the end has an electron in the stack's own bands, or on atoms further from the site. Its energy then may depend on this thin cell, so no barrier or reaction energy uses it.", "In r²SCAN and r²SCAN+rVV10 the end has spin or a change of bonds elsewhere in the stack. Its energy then depends on this thin cell, so no barrier or reaction energy uses it."], "conventions": "The reaction energy is the end's less the start's. Each is this route's own local minimum, with the reactants or the products side by side, and their lowest form can lie well under it. Atoms keep their numbers in the clean stack, but for added ones and the site's own H, which follow those, and z runs across the layers. Each near atom is given in one periodic image, so a bond may cross the cell's edge. An IAO charge is an atom's charge in our DFT code's intrinsic atomic orbitals.", "bonds_in_HSE06": {"broken": ["Ga3–H163", "H163–Si200", "Si239–N295", "H299–H300"], "formed": ["Ga3–N295", "H163–N244", "Si167–H299", "Si239–H300"]}, "barrier_eV": {"HSE06": 0.43, "HISS": 0.42, "LC-ωPBE": 0.44, "r²SCAN": 0.41, "r²SCAN+rVV10": 0.41, "RPBE": 0.51}, "eV over the neutral dangling bond alone and H₂ in the gas": {"start": {"HSE06": 0.68, "HISS": 0.62, "LC-ωPBE": 0.64, "r²SCAN": 0.63, "r²SCAN+rVV10": 0.51, "RPBE": 1.02}, "top": {"HSE06": 1.12, "HISS": 1.04, "LC-ωPBE": 1.08, "r²SCAN": 1.05, "r²SCAN+rVV10": 0.92, "RPBE": 1.53}}, "eV over the neutral passivated site alone and a free H atom": {"start": {"HSE06": -0.09, "HISS": -0.03, "LC-ωPBE": -0.02, "r²SCAN": -0.27, "r²SCAN+rVV10": -0.36, "RPBE": -0.08}, "top": {"HSE06": 0.34, "HISS": 0.39, "LC-ωPBE": 0.42, "r²SCAN": 0.14, "r²SCAN+rVV10": 0.06, "RPBE": 0.43}}, "reaction_energy_between_the_separated_parts_eV": {"HSE06": 0.78, "HISS": 0.65, "LC-ωPBE": 0.65, "r²SCAN": 0.9, "r²SCAN+rVV10": 0.87, "RPBE": 1.1}, "agreement_of_the_functionals": {"spread_of_the_barrier": "0.10 eV, or 23% of HSE06's barrier"}, "paths": {"HSE06": {"distance_along_it_angstrom": [0.0, 0.81, 3.08, 4.8, 6.72, 7.61, 9.12], "uncorrected_energy_eV": [0.0, 0.09, 0.43, -0.15, -1.68, -1.53, -2.85], "lengths_angstrom": {"Ga3–H163": [1.59, 1.59, 1.59, 1.6, 2.0, 1.95, 2.86], "Ga3–N295": [3.3, 3.27, 3.29, 3.0, 1.96, 2.03, 1.95], "H163–Si200": [1.79, 1.79, 1.78, 1.76, 3.11, 2.47, 3.7], "H163–N244": [3.27, 3.26, 3.26, 3.3, 1.9, 2.51, 1.02], "Si167–H299": [2.68, 2.94, 1.54, 1.46, 1.47, 1.47, 1.47], "Si239–N295": [1.77, 1.78, 1.77, 2.1, 2.86, 2.89, 2.93], "Si239–H300": [2.63, 2.54, 2.81, 1.54, 1.46, 1.46, 1.46], "H299–H300": [0.75, 0.74, 1.21, 2.45, 2.53, 2.53, 2.52]}}, "r²SCAN": {"distance_along_it_angstrom": [0.0, 1.61, 2.93, 4.08, 5.2, 6.14, 7.41], "uncorrected_energy_eV": [0.0, 0.41, 0.17, -1.01, -1.67, -2.65, -1.74], "lengths_angstrom": {"Ga3–H163": [1.58, 1.58, 1.58, 1.64, 1.91, 2.02, 2.06], "Ga3–N295": [3.3, 3.3, 3.22, 2.46, 1.97, 2.03, 1.95], "H163–Si200": [1.78, 1.77, 1.76, 2.06, 2.91, 2.42, 3.38], "Si167–H299": [2.66, 1.54, 1.46, 1.46, 1.46, 1.46, 1.46], "Si239–N295": [1.78, 1.77, 1.81, 2.61, 2.86, 2.97, 2.87], "Si239–H300": [2.63, 2.8, 1.99, 1.46, 1.46, 1.46, 1.46], "H299–H300": [0.74, 1.2, 2.36, 2.45, 2.52, 2.49, 2.52]}}}, "hydrogen's_vibrations_in_r²SCAN": {"moving_atoms_with_all_others_held": ["H163", "H299", "H300"], "harmonic_modes_per_cm": {"start": [333, 434, 489, 680, 759, 860, 873, 1925, 4330], "top": ["739i", 429, 733, 765, 768, 881, 966, 1673, 1921], "end": [576, 743, 823, 875, 879, 907, 942, 2286, 2307]}, "zero_point_energy_to_add_eV": {"barrier": {"H": -0.158, "D": -0.112}, "reverse_barrier": {"H": -0.137, "D": -0.097}, "reaction_energy": {"H": -0.021, "D": -0.015}}}, "rates": {"about": "Estimates as (kT/h) exp(−barrier/kT), with any zero-point term above, and with no entropy or tunnelling. They are for atoms that already lie as at that end, so the supply of a reactant isn't in them. A barrier under 0.15 eV has none, nor has a path with no top between its ends, or an end that is held or that lies over a dip. The isotope ratio is from the harmonic partition functions of the modes above. An error of 0.1 eV is a factor of 18 at 125 °C, and of 6 at 400 °C.", "forward at 125 °C": {"log10_per_second": {"HSE06": 9.5, "HISS": 9.6, "LC-ωPBE": 9.3}, "spread_in_decades": 0.3, "rate_over_that_with_D_for_every_moving_H": 5.1}, "forward at 400 °C": {"log10_per_second": {"HSE06": 11.1, "HISS": 11.2, "LC-ωPBE": 11.0}, "spread_in_decades": 0.2, "rate_over_that_with_D_for_every_moving_H": 2.9}}, "electrons_in_HSE06": {"gap of GaN, eV": 3.21, "start": {"iao_charges": {"H299": -0.01, "H300": 0.0, "Si167": 1.04}, "hirshfeld_spins": {"Si167": 0.5, "N242": 0.09}, "localised orbitals over the valence edge of GaN": [{"eV": 2.41, "spin": "up", "filling": 1.0, "largest_shares": {"Si167": 0.39, "N242": 0.1, "N291": 0.09, "N250": 0.09}}, {"eV": 4.95, "spin": "down", "filling": 0.0, "largest_shares": {"Si167": 0.26, "N242": 0.06, "H299": 0.05, "N250": 0.05}}]}, "top": {"iao_charges": {"H299": -0.14, "H300": -0.05, "Si167": 1.25}, "hirshfeld_spins": {"H300": 0.44, "Si167": 0.13, "H299": 0.07}, "localised orbitals over the valence edge of GaN": [{"eV": 1.88, "spin": "up", "filling": 1.0, "largest_shares": {"H300": 0.38, "H299": 0.16, "Si167": 0.07}}, {"eV": 4.89, "spin": "down", "filling": 0.0, "largest_shares": {"H300": 0.41, "H299": 0.1, "Si167": 0.08}}]}, "end": {"iao_charges": {"H299": -0.17, "H300": -0.13, "Si167": 1.25}, "hirshfeld_spins": {"Ga13": 0.02, "Ga33": 0.01, "N50": 0.01, "Ga17": 0.01}}}, "ends_in_HSE06": {"start": [{"atom": "H299", "bonds_angstrom": {"H300": 0.745}}, {"atom": "H300", "bonds_angstrom": {"H299": 0.745}}, {"atom": "Si167", "bonds_angstrom": {"N242": 1.746, "N291": 1.789, "N250": 1.807}, "bond_angles_degrees": [109.2, 111.3, 116.5]}], "end": [{"atom": "H299", "bonds_angstrom": {"Si167": 1.465}}, {"atom": "H300", "bonds_angstrom": {"Si239": 1.462}}, {"atom": "Si167", "bonds_angstrom": {"H299": 1.465, "N242": 1.774, "N291": 1.781, "N250": 1.786}, "bond_angles_degrees": [104.6, 105.1, 105.2, 106.6, 117.0, 117.0]}]}, "near_atoms_in_HSE06_angstrom": {"start": {"H300": [-0.66, 0.04, 0.62], "H299": [-0.11, -0.07, 0.13], "N274": [0.64, -2.14, 0.79], "N284": [-0.17, 1.75, -1.56], "H192": [0.64, -1.43, -2.01], "N261": [-1.12, 2.15, 0.95], "Si167": [2.46, 0.68, 0.3], "Si218": [-1.62, 1.95, -0.66], "N191": [-0.3, -1.79, -1.89], "Si222": [-0.57, -2.59, -0.4], "Si239": [0.82, -1.31, 2.33], "N262": [-2.11, -2.08, 0.11], "N242": [1.85, 1.56, 1.69], "N248": [-2.78, 0.75, -0.81], "Si231": [0.52, 2.66, 1.4], "Si221": [-2.82, -0.94, -0.99], "N295": [0.22, 0.1, 3.23], "N291": [2.87, 1.8, -1.04], "H188": [-3.03, -0.12, 2.11], "N254": [2.42, -1.07, 2.75], "N250": [3.84, -0.44, 0.59], "Si217": [1.66, 1.16, 3.38], "N293": [3.31, -0.92, -2.13], "Si193": [3.24, 0.82, -2.42], "N287": [0.28, -2.37, 3.53], "Si200": [-0.61, -1.09, 4.3], "H163": [-0.92, 0.54, 4.95], "N244": [-2.72, 2.79, 3.4], "H178": [4.38, 2.64, 1.0], "Ga3": [-0.41, 1.35, 6.22]}, "top, those over 0.1 Å from the start": {"H300": [0.0, 0.0, 0.0], "H299": [1.2, -0.01, -0.16]}, "end, those over 0.1 Å from the start": {"H300": [-0.24, -0.2, 1.87], "H299": [1.28, -0.08, -0.13], "N274": [0.61, -2.29, 0.69], "Si167": [2.38, 0.74, 0.38], "Si222": [-0.61, -2.67, -0.47], "Si239": [0.66, -1.33, 2.1], "N242": [1.73, 1.52, 1.83], "N295": [0.09, 0.51, 4.31], "N254": [2.2, -0.93, 2.78], "N250": [3.73, -0.41, 0.62], "Si217": [1.61, 1.26, 3.59], "N287": [0.23, -2.25, 3.46], "Si200": [-0.59, -1.12, 4.4], "H163": [-1.96, 2.3, 3.98], "Ga3": [-0.23, 1.33, 6.04]}}, "run_times": ["r²SCAN relaxation in our DFT code (298 atoms): 88 s on 16 vCPUs (AMD EPYC).", "r²SCAN single point with a search for lower states in our DFT code (298 atoms): 146 s on 16 vCPUs (AMD EPYC).", "sketches of the reaction's routes from a model of springs: 5 s on 2 vCPUs (AMD EPYC).", "searches for saddles and their ends with a learned potential, and not DFT (299 atoms): 20 s on one shared H100.", "r²SCAN single point in our DFT code, 2 runs (299 atoms): 237 to 337 s each on 16 vCPUs (AMD EPYC 9755, Intel Xeon).", "r²SCAN relaxation of a reaction's end in our DFT code, 4 runs (299 atoms): 389 to 1,582 s each on 16 vCPUs (AMD EPYC 9755, Intel Xeon).", "search of the reaction's routes with the learned potential PET-MAD (299 atoms): 1,364 s on 16 vCPUs (AMD EPYC).", "r²SCAN elastic band in our DFT code (299 atoms): 4,481 s on 32 vCPUs (Intel Xeon).", "r²SCAN relaxation of a reaction's end in our DFT code, 3 runs (297 to 299 atoms): 13 to 15 s each on one H100.", "r²SCAN single point with a search for lower states in our DFT code, 4 runs (297 to 299 atoms): 15 to 17 s each on one H100.", "HSE06 relaxation in our DFT code (298 atoms): 22 s on one H200.", "HSE06 single point with a search for lower states in our DFT code (298 atoms): 43 s on one H200.", "HSE06 relaxation of a reaction's end in our DFT code, 2 runs (297 to 299 atoms): 26 to 29 s each on one H100.", "HSE06 relaxation of a reaction's end in our DFT code (299 atoms): 4,629 s on 32 vCPUs (Intel Xeon).", "HSE06 elastic band in our DFT code (299 atoms): 534 s on one H100.", "HSE06 single point with a search for lower states in our DFT code, 4 runs (297 to 299 atoms): 45 to 57 s each on one H100.", "HISS single point with a search for lower states in our DFT code, 4 runs (297 to 299 atoms): 56 to 61 s each on one H100.", "HISS single point with a search for lower states in our DFT code (298 atoms): 59 s on one H200.", "RPBE single point with a search for lower states in our DFT code, 4 runs (297 to 299 atoms): 13 to 16 s each on one H100.", "RPBE single point with a search for lower states in our DFT code (298 atoms): 155 s on 16 vCPUs (AMD EPYC).", "r²SCAN+rVV10 single point with a search for lower states in our DFT code, 4 runs (297 to 299 atoms): 17 to 18 s each on one H100.", "r²SCAN+rVV10 single point with a search for lower states in our DFT code (298 atoms): 221 s on 16 vCPUs (AMD EPYC).", "LC-ωPBE single point with a search for lower states in our DFT code, 4 runs (297 to 299 atoms): 88 to 123 s each on one H100.", "LC-ωPBE single point with a search for lower states in our DFT code (298 atoms): 82 s on one H200.", "r²SCAN displacements of hydrogen in our DFT code, 3 runs (299 atoms): 1,631 to 7,356 s each on 16 vCPUs (AMD EPYC, Intel Xeon)."]}